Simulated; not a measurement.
{"formula": "V4Al23", "space_group": "P6_3/mmc", "property": "orbital make-up of the electronic states", "method": {"name": "r²SCAN, with Löwdin's projections of the states", "program": "our DFT code", "known_error": "In our tests on 61 crystals, our DFT code and VASP agreed within 0.05 eV on a centre and 1 point on a share nine times in ten, but another choice of orbitals often changes a share by 10 to 60% of itself, and typically moves a centre by 0.1 eV, or by 0.3 for an early metal's d and 0.7 for a metal's p."}, "notes": ["Our DFT code projects the states on free atoms' orbitals, made orthogonal by Löwdin's method, and our own script averages over energy, so counts and shares are approximate.", "A shell's centre is the mean energy of the middle 80% of its filled states, over all its element's atoms, and its marks are the means around their 10% and 90% points. Its count includes its share of the bonds, so a formally empty shell has one too.", "Energies are from the Fermi level, and states are counted down to −17 eV. A shell may have gaps between its marks, so its centre is a mean and needn't be a level. Weight in a distant band can pull a mark far out, and the centre too.", "Densities of states are of both spins, and are converged to about 5%, except beside narrow peaks and in dips. Those at the Fermi level are averaged over about 0.1 eV, so beside a steep edge they take in its tail.", "The rest of the states lies in shells that aren't named, such as most elements' outer s, or in no orbital, as between the atoms. Most metals' empty p shells aren't projected on, so their neighbours' counts and shares take in part of that weight."], "values": {"filled_shells": {"V 3d": {"electrons_per_atom": 4.2, "centre_eV": -1.91, "lower_mark_eV": -4.3, "upper_mark_eV": -0.5}, "Al 3p": {"electrons_per_atom": 2.1, "centre_eV": -4.21, "lower_mark_eV": -8.5, "upper_mark_eV": -1.1}}, "states_at_the_fermi_level_per_eV_per_atom": 0.4, "mean_states_per_eV_per_atom_in_ranges_from_the_fermi_level": {"−1.5 to 0 eV": 0.4, "−0.3 to 0 eV": 0.36, "0 to 0.3 eV": 0.39, "0 to 1.5 eV": 0.53}, "shares_at_the_fermi_level_percent": {"Al 3p": 43, "V 3d": 39, "the rest": 18}, "states_at_the_fermi_level_per_eV_per_atom_of_its_element": {"V 3d": 1.06, "Al 3p": 0.2}}, "structure": {"cell": {"a": 7.621, "c": 16.919}, "sites": [["V", "2a", 0, 0, 0], ["V", "6h", 0.2197, 0.4394, 0.25], ["Al", "4f", "1/3", "2/3", 0.1151], ["Al", "6h", 0.874, 0.748, 0.25], ["Al", "12k", 0.1249, 0.2498, 0.1167], ["Al", "12k", 0.2102, 0.4204, 0.5297], ["Al", "12k", 0.459, 0.918, 0.6662]], "relaxed_in": "r²SCAN", "starting_structure": "a calculated one from the Materials Project"}, "ground_state": {"method": "r²SCAN", "program": "our DFT code", "energy_above_hull_meV_per_atom": 21, "magnetic_order": "none"}, "notes_on_the_results": {"notes": ["Within 1.5 eV of the Fermi level the density of states, per eV and atom and averaged over about 0.1 eV, is highest (0.76) at the lower end of that range. Within 1.5 eV of the Fermi level it is lowest (0.27) at −0.60 eV."]}, "run_times": {"this_property": ["Our DFT code, r²SCAN single point with density of states (54 atoms, 108 k-points, 400-point k-mesh for the density of states): 78 s on 16 vCPUs (AMD EPYC)."]}}